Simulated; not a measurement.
{"material": "amorphous CaZrO₃ on Ge", "family": "amorphous insulators on silicon, germanium and other cubic channels", "design": {"channel": "Ge", "host": "Ca", "guest": "Zr", "share": 0.5, "nitrogen": 0}, "what": "one periodic stack of amorphous CaZrO₃ and Ge(001), with two interfaces", "formula": "Ca25Zr25Ge88O91", "method": "A stack is periodic, with two abrupt interfaces on Ge(001), and has no native oxide, interlayer, hydrogen or fixed charge. The insulator has just enough extra anions to take the electrons of the faces' cut bonds. The insulator was melted and quenched between the faces by the learned potential PET-MAD, with every mass set to 25 u, under restraints that keep the channel whole, its back bonds free of anions, the anions apart and the film unpolarised. Then r²SCAN relaxed it for up to about eight steps at one k-point, with the channel's inner planes held, and lined up the two sides by the potentials at their atoms. The insulator's edges are medians over 6 cells of the glass alone, which PET-MAD quenched and r²SCAN relaxed. They are from PBE0 with 1/ε∞ of exact exchange, in one snapshot of PET-MAD's zero-point and 300 K vibrations. The channel's edges are HSE06's at r²SCAN's lattice, with the valence edge raised as spin–orbit coupling raises r²SCAN's. The code is our DFT code, but for the channel's lattice and spin–orbit shift and the glass's ε∞, which are VASP's.", "check_against_measurements": {"summary": "This method failed its check, against internal photoemission from one group on 12 channels and photoemission from seven groups on silicon. Between channels, a change in the insulator's conduction edge over the channel's valence edge was 0.68 eV off (root mean square), where 0.5 was allowed and predicting no change gives 0.70. A change of insulator was 0.69 eV off for electrons, against 0.64, and 0.87 for holes, against 0.92. Without silica, both were about twice as far off as predicting no change. Against internal photoemission, the conduction edges of insulators other than silica lay 0.5 eV too low on silicon, on average, and 0.5 eV too high on germanium. Barriers for holes were 0.7 eV too high on average, and Al₂O₃'s and HfO₂'s on silicon 0.9 to 2.3 eV too high. Nine of the alloy channels weren't compared, SiGe among them. The channel's gap, which the barrier for electrons subtracts, is unchecked, as are the density, the permittivity and the bonds.", "properties": {}}, "caveats": ["The potential feels no long-range field, and it sets where the ions near the interface end up, and so the interface's dipole. Melting eight pairs again in r²SCAN moved their mean barriers by up to 0.7 eV, and the standard errors leave that out.", "A stack has a gap if r²SCAN gives it over 0.3 eV at its one k-point. The others are averaged in, and the mean is unsound if they are the majority.", "By our own rule, a cell is partly crystallised if its cations' strongest Bragg peak is over half a perfect crystal's. Glassy ones have 0.15 to 0.4 of it, and some lie between.", "The hybrid's gaps of these glasses can miss those of real films by about 2 eV either way. Silica's is 9.9 eV against a measured 8.9 (Afanas'ev and Stesmans, 2000)."], "this_stack": {"electron_barrier_ev": 2.598, "hole_barrier_ev": 2.636, "r2scan_gap_at_one_k_point_ev": 0.846}, "mean_of_all_stacks": {"electron_barrier_ev": 2.58, "hole_barrier_ev": 2.653, "percent_with_a_gap": 100.0}, "partly_crystallised": false, "strongest_bragg_peak_of_the_cations": 0.181, "mean_atom_of_the_channel_faces": {"bonds_to_insulator_anions": 2.0, "bonds_to_insulator_cations": 0.0, "bonds_along_the_face": 0.0, "share_with_under_four_bonds": 0.0}, "largest_force_left_ev_angstrom": 0.035, "quench_ps": 13.8, "structure_from_learned_potential": {"lattice_angstrom": [[11.361, 0.0, 0.0], [0.0, 11.361, 0.0], [0.0, 0.0, 33.591]], "sites_fractional": [["Ge", 0.0148, 0.0215, 0.4146], ["Ge", 0.2171, 0.2374, 0.4279], ["Ge", 0.0304, 0.5283, 0.4251], ["Ge", 0.2304, 0.7455, 0.4241], ["Ge", 0.5233, 0.0182, 0.4269], ["Ge", 0.751, 0.2203, 0.4259], ["Ge", 0.5266, 0.5206, 0.4242], ["Ge", 0.731, 0.7538, 0.426], ["Ge", 0.1242, 0.3776, 0.3813], ["Ge", 0.3769, 0.1333, 0.3873], ["Ge", 0.1286, 0.8769, 0.3771], ["Ge", 0.3813, 0.6328, 0.3838], ["Ge", 0.6357, 0.3718, 0.3854], ["Ge", 0.8723, 0.1277, 0.3753], ["Ge", 0.6208, 0.8813, 0.3802], ["Ge", 0.8792, 0.6383, 0.3853], ["Ge", 0.0013, 0.2555, 0.3374], ["Ge", 0.2594, 0.0062, 0.3398], ["Ge", 0.9993, 0.7516, 0.3381], ["Ge", 0.2544, 0.5038, 0.3405], ["Ge", 0.5017, 0.2538, 0.3416], ["Ge", 0.7489, 0.997, 0.337], ["Ge", 0.4997, 0.753, 0.3387], ["Ge", 0.7571, 0.5023, 0.342], ["Ge", 0.125, 0.125, 0.2959], ["Ge", 0.375, 0.375, 0.2959], ["Ge", 0.125, 0.625, 0.2959], ["Ge", 0.375, 0.875, 0.2959], ["Ge", 0.625, 0.125, 0.2959], ["Ge", 0.875, 0.375, 0.2959], ["Ge", 0.625, 0.625, 0.2959], ["Ge", 0.875, 0.875, 0.2959], ["Ge", 0.0, 0.0, 0.2537], ["Ge", 0.25, 0.25, 0.2537], ["Ge", 0.0, 0.5, 0.2537], ["Ge", 0.25, 0.75, 0.2537], ["Ge", 0.5, 0.0, 0.2537], ["Ge", 0.75, 0.25, 0.2537], ["Ge", 0.5, 0.5, 0.2537], ["Ge", 0.75, 0.75, 0.2537], ["Ge", 0.125, 0.375, 0.2114], ["Ge", 0.375, 0.125, 0.2114], ["Ge", 0.125, 0.875, 0.2114], ["Ge", 0.375, 0.625, 0.2114], ["Ge", 0.625, 0.375, 0.2114], ["Ge", 0.875, 0.125, 0.2114], ["Ge", 0.625, 0.875, 0.2114], ["Ge", 0.875, 0.625, 0.2114], ["Ge", 0.0, 0.25, 0.1691], ["Ge", 0.25, 0.0, 0.1691], ["Ge", 0.0, 0.75, 0.1691], ["Ge", 0.25, 0.5, 0.1691], ["Ge", 0.5, 0.25, 0.1691], ["Ge", 0.75, 0.0, 0.1691], ["Ge", 0.5, 0.75, 0.1691], ["Ge", 0.75, 0.5, 0.1691], ["Ge", 0.125, 0.125, 0.1268], ["Ge", 0.375, 0.375, 0.1268], ["Ge", 0.125, 0.625, 0.1268], ["Ge", 0.375, 0.875, 0.1268], ["Ge", 0.625, 0.125, 0.1268], ["Ge", 0.875, 0.375, 0.1268], ["Ge", 0.625, 0.625, 0.1268], ["Ge", 0.875, 0.875, 0.1268], ["Ge", 0.0014, 0.0009, 0.0829], ["Ge", 0.2495, 0.2524, 0.0819], ["Ge", 0.0001, 0.5013, 0.0864], ["Ge", 0.2537, 0.749, 0.0831], ["Ge", 0.501, 0.0022, 0.0832], ["Ge", 0.7537, 0.2453, 0.0854], ["Ge", 0.4944, 0.5061, 0.0833], ["Ge", 0.744, 0.7573, 0.0828], ["Ge", 0.1251, 0.3878, 0.0417], ["Ge", 0.3828, 0.1309, 0.0395], ["Ge", 0.1312, 0.8779, 0.0417], ["Ge", 0.3766, 0.6312, 0.0363], ["Ge", 0.625, 0.3745, 0.048], ["Ge", 0.8764, 0.1238, 0.0402], ["Ge", 0.6273, 0.8877, 0.0374], ["Ge", 0.8772, 0.6289, 0.0461], ["Ge", 0.9753, 0.2828, 0.003], ["Ge", 0.2738, 0.9871, 0.9994], ["Ge", 0.0143, 0.7351, 0.0042], ["Ge", 0.2236, 0.5279, 0.9953], ["Ge", 0.5292, 0.2464, 0.9999], ["Ge", 0.7401, 0.0267, 0.9923], ["Ge", 0.4892, 0.7781, 0.9936], ["Ge", 0.7639, 0.4858, 0.0085], ["Ca", 0.7091, 0.3171, 0.9325], ["O", 0.0259, 0.0428, 0.5285], ["O", 0.228, 0.0506, 0.9541], ["O", 0.3317, 0.6983, 0.7868], ["O", 0.1548, 0.6149, 0.4439], ["Zr", 0.3988, 0.6351, 0.8404], ["O", 0.766, 0.2742, 0.6247], ["O", 0.3871, 0.4393, 0.5542], ["O", 0.5097, 0.551, 0.8845], ["O", 0.6484, 0.108, 0.4442], ["O", 0.1368, 0.9365, 0.8004], ["Ca", 0.3632, 0.928, 0.9054], ["Ca", 0.0429, 0.0677, 0.7584], ["O", 0.2257, 0.184, 0.6503], ["O", 0.2113, 0.31, 0.4741], ["O", 0.2302, 0.8265, 0.4694], ["O", 0.2435, 0.1448, 0.5709], ["O", 0.1106, 0.6311, 0.9815], ["Ca", 0.297, 0.473, 0.4958], ["O", 0.1402, 0.6191, 0.5594], ["Zr", 0.8679, 0.5595, 0.8429], ["O", 0.2171, 0.7284, 0.6545], ["O", 0.9363, 0.7936, 0.9643], ["O", 0.4056, 0.0944, 0.8106], ["O", 0.6893, 0.5313, 0.9654], ["O", 0.9868, 0.4836, 0.4735], ["O", 0.7494, 0.7582, 0.6205], ["Zr", 0.1385, 0.1643, 0.9178], ["O", 0.9572, 0.9453, 0.456], ["O", 0.6429, 0.6218, 0.4394], ["Ca", 0.601, 0.1707, 0.6609], ["Zr", 0.0786, 0.8923, 0.4995], ["O", 0.5402, 0.5852, 0.6311], ["O", 0.697, 0.0276, 0.8232], ["Zr", 0.0271, 0.3484, 0.7764], ["O", 0.2532, 0.4746, 0.9484], ["O", 0.6358, 0.4747, 0.5543], ["O", 0.1108, 0.8408, 0.8938], ["O", 0.9953, 0.4436, 0.8314], ["O", 0.5111, 0.3225, 0.9553], ["O", 0.9801, 0.6209, 0.8886], ["Ca", 0.1824, 0.4417, 0.6987], ["O", 0.5104, 0.5428, 0.796], ["O", 0.6361, 0.0466, 0.7209], ["O", 0.6249, 0.5639, 0.7223], ["Zr", 0.9998, 0.5663, 0.5294], ["Ca", 0.8542, 0.9508, 0.686], ["O", 0.7916, 0.9382, 0.5612], ["Ca", 0.6855, 0.6319, 0.5071], ["O", 0.9096, 0.2107, 0.7854], ["O", 0.3525, 0.5797, 0.7141], ["O", 0.8468, 0.6213, 0.5546], ["Ca", 0.3508, 0.9016, 0.7968], ["O", 0.4778, 0.9532, 0.4697], ["Ca", 0.4009, 0.8601, 0.5196], ["O", 0.8556, 0.3743, 0.9841], ["O", 0.0764, 0.5108, 0.7526], ["Ca", 0.6095, 0.4114, 0.8425], ["O", 0.9739, 0.4085, 0.55], ["O", 0.7505, 0.5012, 0.8017], ["Zr", 0.2923, 0.2045, 0.8374], ["O", 0.5499, 0.7446, 0.9468], ["Ca", 0.8445, 0.1559, 0.8458], ["O", 0.9046, 0.9138, 0.8639], ["Zr", 0.8739, 0.7934, 0.5767], ["Zr", 0.4755, 0.6521, 0.7491], ["O", 0.8526, 0.4142, 0.7368], ["Zr", 0.3789, 0.0684, 0.6079], ["O", 0.2352, 0.0611, 0.8718], ["O", 0.7589, 0.7343, 0.8904], ["O", 0.2485, 0.5613, 0.8529], ["O", 0.3598, 0.6967, 0.5938], ["O", 0.4784, 0.9975, 0.6544], ["Ca", 0.7497, 0.863, 0.7844], ["O", 0.377, 0.8833, 0.9767], ["Zr", 0.6483, 0.6181, 0.9155], ["Ca", 0.1334, 0.6359, 0.802], ["O", 0.78, 0.9876, 0.945], ["O", 0.4687, 0.2234, 0.6085], ["O", 0.1985, 0.8839, 0.5463], ["Zr", 0.1173, 0.0324, 0.5811], ["Zr", 0.0786, 0.9633, 0.8545], ["O", 0.2221, 0.2933, 0.8911], ["Ca", 0.3916, 0.395, 0.9104], ["O", 0.5237, 0.03, 0.886], ["O", 0.2379, 0.9448, 0.6177], ["Zr", 0.1948, 0.7597, 0.5946], ["O", 0.5148, 0.7505, 0.6857], ["Ca", 0.8036, 0.4482, 0.5881], ["O", 0.0977, 0.2603, 0.7273], ["Ca", 0.695, 0.93, 0.8895], ["Zr", 0.5113, 0.9192, 0.7104], ["Zr", 0.4942, 0.5719, 0.5723], ["O", 0.7887, 0.7542, 0.7063], ["O", 0.9875, 0.1167, 0.6137], ["O", 0.0147, 0.1218, 0.879], ["O", 0.9178, 0.6853, 0.8033], ["Zr", 0.8112, 0.1199, 0.5945], ["O", 0.4012, 0.7986, 0.8575], ["Zr", 0.6758, 0.4199, 0.7542], ["Ca", 0.2165, 0.9102, 0.6825], ["O", 0.7887, 0.5159, 0.6568], ["Ca", 0.5599, 0.2878, 0.5512], ["O", 0.7253, 0.0293, 0.6345], ["O", 0.5361, 0.7092, 0.5385], ["O", 0.1645, 0.2633, 0.8034], ["O", 0.3531, 0.9365, 0.7294], ["Ca", 0.6093, 0.8947, 0.6015], ["O", 0.8438, 0.2204, 0.4671], ["O", 0.4427, 0.2897, 0.8529], ["O", 0.9805, 0.7691, 0.5213], ["O", 0.5502, 0.8169, 0.7629], ["O", 0.853, 0.9958, 0.7531], ["Ca", 0.2872, 0.3308, 0.6022], ["O", 0.8684, 0.1745, 0.6983], ["O", 0.7269, 0.1712, 0.5469], ["Zr", 0.7609, 0.1513, 0.748], ["O", 0.4655, 0.9822, 0.5679], ["O", 0.0064, 0.3549, 0.6609], ["O", 0.0202, 0.8445, 0.6027], ["Ca", 0.8938, 0.6105, 0.7417], ["Ca", 0.1203, 0.4806, 0.8941], ["O", 0.6531, 0.2667, 0.7874], ["O", 0.746, 0.4892, 0.886], ["O", 0.108, 0.1261, 0.4409], ["Ca", 0.0103, 0.2702, 0.4978], ["Zr", 0.9423, 0.7824, 0.9052], ["O", 0.0371, 0.2475, 0.9568], ["O", 0.4707, 0.4772, 0.4696], ["Zr", 0.6864, 0.6581, 0.6685], ["O", 0.6745, 0.2976, 0.7083], ["O", 0.6532, 0.159, 0.9824], ["Zr", 0.8369, 0.3489, 0.6772], ["Zr", 0.3699, 0.6275, 0.656], ["O", 0.2919, 0.4795, 0.644], ["O", 0.6843, 0.237, 0.873], ["Zr", 0.5618, 0.1336, 0.8417], ["Ca", 0.7783, 0.0191, 0.4959], ["O", 0.7475, 0.8068, 0.4741], ["Zr", 0.0667, 0.1821, 0.6715], ["O", 0.0547, 0.0134, 0.6944]]}, "structure_after_r2scan": {"lattice_angstrom": [[11.361, 0.0, 0.0], [0.0, 11.361, 0.0], [0.0, 0.0, 33.591]], "sites_fractional": [["Ge", 0.0112, 0.0141, 0.4145], ["Ge", 0.2134, 0.2339, 0.4261], ["Ge", 0.0227, 0.5201, 0.4209], ["Ge", 0.2234, 0.7389, 0.4212], ["Ge", 0.519, 0.007, 0.4259], ["Ge", 0.7428, 0.2111, 0.4258], ["Ge", 0.5145, 0.5187, 0.4249], ["Ge", 0.7268, 0.7431, 0.425], ["Ge", 0.1223, 0.3729, 0.3793], ["Ge", 0.3743, 0.1271, 0.3876], ["Ge", 0.126, 0.8754, 0.376], ["Ge", 0.3766, 0.6297, 0.3827], ["Ge", 0.6258, 0.3675, 0.3871], ["Ge", 0.8687, 0.1228, 0.3758], ["Ge", 0.6197, 0.8751, 0.3796], ["Ge", 0.8742, 0.6337, 0.3839], ["Ge", 0.9976, 0.2505, 0.3367], ["Ge", 0.2574, 0.0042, 0.339], ["Ge", 0.9965, 0.7491, 0.3374], ["Ge", 0.2519, 0.501, 0.3391], ["Ge", 0.4987, 0.2499, 0.3413], ["Ge", 0.7465, 0.9941, 0.3364], ["Ge", 0.4977, 0.7498, 0.3377], ["Ge", 0.7505, 0.4977, 0.3418], ["Ge", 0.125, 0.125, 0.2959], ["Ge", 0.375, 0.375, 0.2959], ["Ge", 0.125, 0.625, 0.2959], ["Ge", 0.375, 0.875, 0.2959], ["Ge", 0.625, 0.125, 0.2959], ["Ge", 0.875, 0.375, 0.2959], ["Ge", 0.625, 0.625, 0.2959], ["Ge", 0.875, 0.875, 0.2959], ["Ge", 0.0, 0.0, 0.2537], ["Ge", 0.25, 0.25, 0.2537], ["Ge", 0.0, 0.5, 0.2537], ["Ge", 0.25, 0.75, 0.2537], ["Ge", 0.5, 0.0, 0.2537], ["Ge", 0.75, 0.25, 0.2537], ["Ge", 0.5, 0.5, 0.2537], ["Ge", 0.75, 0.75, 0.2537], ["Ge", 0.125, 0.375, 0.2114], ["Ge", 0.375, 0.125, 0.2114], ["Ge", 0.125, 0.875, 0.2114], ["Ge", 0.375, 0.625, 0.2114], ["Ge", 0.625, 0.375, 0.2114], ["Ge", 0.875, 0.125, 0.2114], ["Ge", 0.625, 0.875, 0.2114], ["Ge", 0.875, 0.625, 0.2114], ["Ge", 0.0, 0.25, 0.1691], ["Ge", 0.25, 0.0, 0.1691], ["Ge", 0.0, 0.75, 0.1691], ["Ge", 0.25, 0.5, 0.1691], ["Ge", 0.5, 0.25, 0.1691], ["Ge", 0.75, 0.0, 0.1691], ["Ge", 0.5, 0.75, 0.1691], ["Ge", 0.75, 0.5, 0.1691], ["Ge", 0.125, 0.125, 0.1268], ["Ge", 0.375, 0.375, 0.1268], ["Ge", 0.125, 0.625, 0.1268], ["Ge", 0.375, 0.875, 0.1268], ["Ge", 0.625, 0.125, 0.1268], ["Ge", 0.875, 0.375, 0.1268], ["Ge", 0.625, 0.625, 0.1268], ["Ge", 0.875, 0.875, 0.1268], ["Ge", 0.0024, 0.999, 0.0834], ["Ge", 0.2493, 0.2508, 0.0826], ["Ge", 0.9994, 0.501, 0.0864], ["Ge", 0.2543, 0.7466, 0.083], ["Ge", 0.5009, 0.0008, 0.0835], ["Ge", 0.7545, 0.2437, 0.0857], ["Ge", 0.4954, 0.5043, 0.084], ["Ge", 0.7459, 0.7545, 0.0833], ["Ge", 0.1224, 0.3834, 0.0423], ["Ge", 0.3794, 0.1268, 0.0394], ["Ge", 0.1266, 0.871, 0.0414], ["Ge", 0.3773, 0.6258, 0.0358], ["Ge", 0.623, 0.3707, 0.0483], ["Ge", 0.8775, 0.1217, 0.0402], ["Ge", 0.6267, 0.883, 0.0381], ["Ge", 0.8758, 0.6259, 0.0447], ["Ge", 0.9743, 0.2801, 0.0024], ["Ge", 0.2718, 0.9775, 0.0009], ["Ge", 0.0128, 0.7288, 0.0017], ["Ge", 0.2215, 0.5211, 0.9968], ["Ge", 0.5272, 0.242, 0.0005], ["Ge", 0.7382, 0.023, 0.9945], ["Ge", 0.4905, 0.7733, 0.9937], ["Ge", 0.7615, 0.4798, 0.0087], ["Ca", 0.7064, 0.2995, 0.9329], ["O", 0.019, 0.005, 0.5294], ["O", 0.2143, 0.0332, 0.956], ["O", 0.3157, 0.6635, 0.7884], ["O", 0.1377, 0.6153, 0.4396], ["Zr", 0.3897, 0.6126, 0.8419], ["O", 0.7595, 0.2292, 0.6235], ["O", 0.392, 0.3989, 0.5566], ["O", 0.503, 0.5316, 0.8864], ["O", 0.6434, 0.0958, 0.4431], ["O", 0.1374, 0.9196, 0.8005], ["Ca", 0.3391, 0.9013, 0.9067], ["Ca", 0.027, 0.0282, 0.758], ["O", 0.2137, 0.127, 0.6494], ["O", 0.2116, 0.305, 0.4724], ["O", 0.2286, 0.8151, 0.4672], ["O", 0.2403, 0.1082, 0.57], ["O", 0.1127, 0.6257, 0.9805], ["Ca", 0.2916, 0.4589, 0.5033], ["O", 0.1518, 0.5838, 0.5481], ["Zr", 0.8619, 0.5234, 0.8428], ["O", 0.2108, 0.6867, 0.6526], ["O", 0.9337, 0.778, 0.9603], ["O", 0.3994, 0.0655, 0.8144], ["O", 0.6837, 0.5237, 0.966], ["O", 0.9793, 0.4663, 0.4684], ["O", 0.7358, 0.7095, 0.6188], ["Zr", 0.1281, 0.1454, 0.9187], ["O", 0.9573, 0.9316, 0.455], ["O", 0.6417, 0.6097, 0.4359], ["Ca", 0.5962, 0.1245, 0.6606], ["Zr", 0.0704, 0.8598, 0.4984], ["O", 0.5303, 0.5356, 0.6323], ["O", 0.6786, 0.9853, 0.8373], ["Zr", 0.0166, 0.308, 0.7766], ["O", 0.2495, 0.4577, 0.9511], ["O", 0.6363, 0.4381, 0.5537], ["O", 0.1078, 0.8166, 0.8923], ["O", 0.9922, 0.4142, 0.8311], ["O", 0.5099, 0.3132, 0.955], ["O", 0.9708, 0.5943, 0.8886], ["Ca", 0.1696, 0.399, 0.6993], ["O", 0.4993, 0.5179, 0.8001], ["O", 0.6296, 0.004, 0.7188], ["O", 0.614, 0.5206, 0.7241], ["Zr", 0.9972, 0.5401, 0.5245], ["Ca", 0.8354, 0.9043, 0.6895], ["O", 0.7865, 0.8986, 0.5611], ["Ca", 0.6755, 0.603, 0.5049], ["O", 0.9003, 0.1717, 0.7875], ["O", 0.3409, 0.5404, 0.7151], ["O", 0.8415, 0.5831, 0.552], ["Ca", 0.3459, 0.8721, 0.7948], ["O", 0.4788, 0.9358, 0.4684], ["Ca", 0.3974, 0.8331, 0.5158], ["O", 0.8529, 0.3697, 0.9843], ["O", 0.0636, 0.4702, 0.7521], ["Ca", 0.5997, 0.3857, 0.8432], ["O", 0.9762, 0.3806, 0.5455], ["O", 0.7469, 0.4603, 0.8015], ["Zr", 0.2867, 0.1826, 0.8384], ["O", 0.5533, 0.7437, 0.9462], ["Ca", 0.8309, 0.114, 0.8493], ["O", 0.9074, 0.8855, 0.8569], ["Zr", 0.8631, 0.749, 0.5765], ["Zr", 0.4648, 0.6136, 0.7502], ["O", 0.8451, 0.3732, 0.7355], ["Zr", 0.3735, 0.0249, 0.6084], ["O", 0.2259, 0.0427, 0.8739], ["O", 0.7492, 0.7187, 0.888], ["O", 0.2452, 0.5298, 0.8573], ["O", 0.3534, 0.6472, 0.5934], ["O", 0.4725, 0.95, 0.6528], ["Ca", 0.7765, 0.831, 0.8065], ["O", 0.3737, 0.8737, 0.9777], ["Zr", 0.643, 0.6, 0.9149], ["Ca", 0.129, 0.5833, 0.803], ["O", 0.7712, 0.9809, 0.9468], ["O", 0.4617, 0.18, 0.6102], ["O", 0.1905, 0.8473, 0.5449], ["Zr", 0.1155, 0.9977, 0.5803], ["Zr", 0.0786, 0.9436, 0.854], ["O", 0.2141, 0.2724, 0.8916], ["Ca", 0.382, 0.3782, 0.9108], ["O", 0.4968, 0.0168, 0.895], ["O", 0.231, 0.8993, 0.6157], ["Zr", 0.1915, 0.7196, 0.5922], ["O", 0.5068, 0.7056, 0.6856], ["Ca", 0.808, 0.4075, 0.5852], ["O", 0.0848, 0.2165, 0.7275], ["Ca", 0.6506, 0.8981, 0.9037], ["Zr", 0.5036, 0.875, 0.7101], ["Zr", 0.4975, 0.5354, 0.5735], ["O", 0.7851, 0.7056, 0.7027], ["O", 0.9802, 0.0707, 0.6137], ["O", 0.0037, 0.095, 0.8816], ["O", 0.9063, 0.6535, 0.8047], ["Zr", 0.8048, 0.0705, 0.5939], ["O", 0.3981, 0.7777, 0.8582], ["Zr", 0.6731, 0.3757, 0.7534], ["Ca", 0.2057, 0.869, 0.6813], ["O", 0.7799, 0.4692, 0.6551], ["Ca", 0.5601, 0.2502, 0.555], ["O", 0.7189, 0.982, 0.6343], ["O", 0.542, 0.6837, 0.5435], ["O", 0.1623, 0.2408, 0.803], ["O", 0.3444, 0.9017, 0.7269], ["Ca", 0.5988, 0.8466, 0.5982], ["O", 0.833, 0.2125, 0.4673], ["O", 0.4359, 0.2672, 0.8544], ["O", 0.9708, 0.735, 0.5186], ["O", 0.5268, 0.7789, 0.763], ["O", 0.8358, 0.9541, 0.7588], ["Ca", 0.2867, 0.2886, 0.6029], ["O", 0.8594, 0.1289, 0.6995], ["O", 0.7207, 0.1295, 0.5469], ["Zr", 0.7493, 0.1094, 0.7481], ["O", 0.457, 0.944, 0.5666], ["O", 0.9972, 0.3065, 0.6594], ["O", 0.0138, 0.7794, 0.6022], ["Ca", 0.88, 0.5731, 0.7429], ["Ca", 0.1127, 0.4568, 0.8991], ["O", 0.6462, 0.2236, 0.7867], ["O", 0.7379, 0.4682, 0.8868], ["O", 0.0991, 0.1271, 0.439], ["Ca", 0.0067, 0.254, 0.493], ["Zr", 0.9374, 0.7586, 0.9015], ["O", 0.0317, 0.2468, 0.9552], ["O", 0.4606, 0.4991, 0.4728], ["Zr", 0.6777, 0.6115, 0.668], ["O", 0.6673, 0.2548, 0.7075], ["O", 0.6508, 0.1537, 0.9843], ["Zr", 0.8276, 0.3047, 0.6755], ["Zr", 0.3595, 0.5823, 0.6563], ["O", 0.2791, 0.4342, 0.6456], ["O", 0.6766, 0.2148, 0.8743], ["Zr", 0.5495, 0.104, 0.8485], ["Ca", 0.7698, 0.9916, 0.4958], ["O", 0.7411, 0.7897, 0.4738], ["Zr", 0.0551, 0.1344, 0.6714], ["O", 0.0403, 0.9664, 0.6948]]}, "definitions": "The barrier for holes is the channel's valence edge less the insulator's, and that for electrons is the insulator's conduction edge less the channel's. By our own rule, the glass's valence edge passes over one filled level for every 20 anions, which in oxides usually puts it 0.2 to 0.7 eV under the highest, and with nitrogen can put it further. Its conduction edge passes over up to as many empty levels that are spread over fewer than ten atoms.", "run_times": ["r²SCAN and HSE06 on the channel's crystal in our DFT code (8 atoms): 44 s on 16 vCPUs (Intel Xeon).", "melt, quench and vibrations of the glass with PET-MAD, 6 runs (105 atoms): 1,659 to 1,747 s each on 4 vCPUs (AMD EPYC).", "r²SCAN relaxation of the glass in our DFT code, 6 runs (105 atoms): 138 to 1,186 s each on 16 vCPUs (AMD EPYC, Intel Xeon).", "levels of the glass in our DFT code, once with HSE06 and twice with dielectric-dependent PBE0, 6 runs (105 atoms): 215 to 471 s each on 16 vCPUs (AMD EPYC, Intel Xeon).", "melt and quench of the insulator on the channel with PET-MAD, 10 runs (229 atoms): 800 to 1,301 s each on 16 vCPUs (AMD EPYC, Intel Xeon).", "r²SCAN relaxation of the stack in our DFT code, 10 runs (229 atoms): 224 to 701 s each on 16 vCPUs (AMD EPYC, Intel Xeon)."]}